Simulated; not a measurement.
{"conductor": "TiN (rock salt)", "boundary": "Σ5 (310)[001] symmetric tilt boundary", "disorientation_deg": 36.9, "series": ["The resistance of grain boundaries in TiN (rock salt): symmetric tilt about [001]", "The resistance of grain boundaries in TiN (rock salt): the misorientation of the (310) twin, on other planes through [001]", "The resistance of the Σ5 (310)[001] symmetric tilt boundary in cubic conductors"], "method": "Landauer transmission at zero bias between two semi-infinite perfect crystals, from plane-wave PAW DFT in our DFT code, in r²SCAN, PBEsol and LAK (the meta-GGA of Lebeda, Aschebrock and Kümmel), all on one structure. The junction's potential comes from a slab of 144 atoms, with about 15 Å or more of each crystal, k-points that span 57 Å or more, Fermi–Dirac occupations at 300 K and no search for lower electronic states. Each crystal's potential comes from a bulk run of its own. The plane waves fade out smoothly around 510 eV in r²SCAN, 480 eV in PBEsol and 570 eV in LAK. The conductance per area, G, is averaged over the electrons' energies at 300 K, with the atoms at rest, and is summed over 344 inequivalent k-points in r²SCAN, which the program refined. With G₁ and G₂ the perfect crystals' ballistic conductances, the specific resistance is 1/G − (1/G₁ + 1/G₂)/2, a formula that takes the arriving electrons' directions to be randomised. 1 fΩ m² is 10⁻¹⁵ Ω m². In r²SCAN, PBEsol and LAK we left out the program's second self-consistent run, at 300 K and on refined k-points.", "structure_found_by": "The clean boundary is flat, ordered and at 0 K. 609 trials on interatomic potentials, ranked by the learned potential PET-MAD, proposed its forms, at the crystal's own composition. r²SCAN relaxed the best in a periodic bicrystal, whose boundaries are about 13 Å apart, and this is the lowest that ended soundly, or the simplest that ties with it. It was then set between two perfect crystals at r²SCAN's lattice, which were held at the offset of that bicrystal's grains, and r²SCAN relaxed the 19 Å between them again, in a slab with about 7 Å or more of each.", "tests": "On 15 ordered grain boundaries in 11 conductors, 25 Å of each crystal in the slab changed the resistance by at most 0.5%. Relaxing a region about 10 Å thicker around each of those boundaries changed its resistance by at most 2%. As a second code, SIESTA with TBtrans repeated 200 of our smaller ordered boundaries in PBEsol, on the same structures and by the same formula. Of those, 95 had a guest, and 183 were drawn at random. It gave no result on 2 more. Our DFT code's whole resistance differed from SIESTA's by a median 1.3%, and by at most 20%.", "lab_check": "We found no usable measurement of the resistance of a boundary or fault in such a compound. On elemental metals' clean boundaries this method missed its lab check, as in earlier studies, since real polycrystals resisted up to several times as much.", "doubts": ["Some of these results are doubtful; see the notes after them."], "results": {"r²SCAN": {"specific_resistance_fOhm_m2": 1.61, "conductance_per_fOhm_m2": 0.4091, "perfect_crystal's_ballistic_conductance_per_fOhm_m2": 1.19, "percent_of_channels_reflected": 65.7, "program's_estimate_of_the_k_sum's_error_in_the_conductance_percent": 0.7}, "PBEsol": {"specific_resistance_fOhm_m2": 1.49, "conductance_per_fOhm_m2": 0.4294, "perfect_crystal's_ballistic_conductance_per_fOhm_m2": 1.19, "percent_of_channels_reflected": 63.9, "program's_estimate_of_the_k_sum's_error_in_the_conductance_percent": 0.7}, "LAK": {"specific_resistance_fOhm_m2": 1.64, "conductance_per_fOhm_m2": 0.4046, "perfect_crystal's_ballistic_conductance_per_fOhm_m2": 1.2, "percent_of_channels_reflected": 66.2, "program's_estimate_of_the_k_sum's_error_in_the_conductance_percent": 0.8}}, "range_across_methods_as_percent_of_their_mean": 9.4, "resistivity_that_one_such_boundary_across_a_line_every_10_nm_would_add_uOhm_cm": {"r²SCAN": 16.1, "PBEsol": 14.9, "LAK": 16.4}, "copper_calculated_likewise": {"boundary": "Σ5 (210)[001] symmetric tilt boundary", "specific_resistance_fOhm_m2": {"r²SCAN": 0.142, "PBEsol": 0.14, "LAK": 0.146}, "this_boundary's_over_that": {"r²SCAN": 11, "PBEsol": 11, "LAK": 11}}, "the_boundary": {"about": "In r²SCAN, for the clean boundary in the periodic bicrystal. A bond joins unlike atoms within 2.64 Å. An atom is disturbed if its neighbours lie, as a root mean square, over a tenth of the shortest bond from their places in either grain.", "lattice_constants_A": [4.232, 4.232, 4.232], "energy_J_m2": 1.994, "excess_volume_A3_per_A2": 0.64, "repeat's_area_A2": 28.3, "the_boundary's_plane_is": "a glide plane", "disturbed_atoms_per_nm2": 56.5, "net_bonds_missing_per_nm2": 14.1, "shortest_distances_A": {"bicrystal": {"N–N": 2.83, "N–Ti": 1.97, "Ti–Ti": 2.86}, "bulk": {"N–N": 2.99, "N–Ti": 2.12, "Ti–Ti": 2.99}}}, "its_electrons": {"method": "r²SCAN", "percent_reflected_at_0.15_eV_below_the_Fermi_level_at_it_and_0.15_eV_above": [65, 66, 65], "least_and_most_Bader_charge_e": {"between_the_crystals": {"N": [-1.87, -1.72], "Ti": [1.66, 1.92]}, "in_the_lower_crystal": {"N": -1.83, "Ti": 1.83}}}, "structure": {"repeat_in_the_plane_A": [[4.2322, 0.0, 0.0], [0.0, 6.6917, 0.0]], "lower_crystal": {"fills_the_heights_below_A": 3.664, "vectors_A": [[-4.2322, 0.0, 0.0], [0.0, -6.6917, 0.0], [2.1161, -2.0075, 0.6692]], "atoms_A": [["Ti", -2.116, 3.011, 3.999], ["N", 0.0, 1.673, 6.676]]}, "atoms_between_A": [["N", 0.0, 3.01, 3.996], ["Ti", 2.116, 3.021, 4.034], ["N", 2.116, 1.001, 4.654], ["Ti", 0.0, 0.999, 4.647], ["N", 0.0, 5.688, 5.347], ["Ti", 2.116, 5.693, 5.347], ["N", 2.116, 3.682, 6.01], ["Ti", 0.0, 3.669, 6.001], ["N", 0.0, 1.674, 6.683], ["Ti", 2.116, 1.668, 6.654], ["N", 2.116, 6.347, 7.33], ["Ti", 0.0, 6.364, 7.36], ["Ti", 2.116, 4.328, 7.99], ["N", 0.0, 4.36, 8.029], ["N", 2.116, 2.35, 8.69], ["Ti", 0.0, 2.382, 8.704], ["Ti", 2.116, 0.314, 9.308], ["N", 0.0, 0.33, 9.328], ["Ti", 0.0, 5.018, 10.054], ["N", 2.116, 5.022, 10.055], ["N", 0.0, 3.017, 10.766], ["Ti", 2.116, 3.011, 10.783], ["Ti", 0.0, 0.96, 11.198], ["N", 2.116, 0.998, 11.24], ["N", 0.0, 5.799, 12.168], ["Ti", 2.116, 5.935, 12.295], ["Ti", 0.0, 3.777, 12.663], ["N", 2.116, 3.728, 12.706], ["N", 2.116, 0.382, 13.997], ["Ti", 0.0, 0.432, 14.039], ["Ti", 2.116, 2.589, 14.407], ["N", 0.0, 2.453, 14.534], ["N", 2.116, 4.343, 15.462], ["Ti", 0.0, 4.306, 15.504], ["Ti", 2.116, 6.357, 15.919], ["N", 0.0, 6.363, 15.936], ["N", 2.116, 1.677, 16.647], ["Ti", 0.0, 1.672, 16.648], ["N", 0.0, 3.676, 17.374], ["Ti", 2.116, 3.66, 17.395], ["Ti", 0.0, 5.728, 17.998], ["N", 2.116, 5.696, 18.012], ["N", 0.0, 1.014, 18.673], ["Ti", 2.116, 0.982, 18.712], ["Ti", 0.0, 3.018, 19.342], ["N", 2.116, 3.001, 19.373], ["N", 0.0, 5.02, 20.019], ["Ti", 2.116, 5.014, 20.048], ["N", 2.116, 0.336, 20.692], ["Ti", 0.0, 0.323, 20.701], ["N", 0.0, 2.343, 21.355], ["Ti", 2.116, 2.347, 21.356], ["N", 2.116, 4.347, 22.048], ["Ti", 0.0, 4.344, 22.055], ["N", 0.0, 6.356, 22.706], ["Ti", 2.116, 6.367, 22.668]], "upper_crystal": {"fills_the_heights_above_A": 23.038, "vectors_A": [[4.2322, 0.0, 0.0], [0.0, 6.6917, 0.0], [-2.1161, 2.0075, 0.6692]], "atoms_A": [["Ti", 2.116, 3.68, 17.35], ["N", 0.0, 5.019, 20.027]]}}, "notes_on_the_results": {"doubts": ["In the transmission's longer slab r²SCAN leaves a force of 0.21 eV/Å on a relaxed atom."]}, "run_times": ["r²SCAN relaxation between two leads, in our DFT code (96 atoms): 199 s on 32 vCPUs (AMD EPYC 9755).", "r²SCAN transmission in our DFT code (144 atoms): 66 s on one H100.", "PBEsol transmission in our DFT code (144 atoms): 52 s on one H100.", "LAK transmission in our DFT code (144 atoms): 64 s on one H100."]}